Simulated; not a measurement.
{"formula": "MnNiGe", "space_group": "P6_3/mmc", "property": "plasma frequency and Fermi velocity", "method": {"name": "r²SCAN", "program": "The DFT code and BoltzTraP2 26.3.1", "known_error": "In our tests on 28 metals, its plasma frequencies missed the measured ones by 13% in the median and were mostly too high, most of all in the magnets Fe and FeSn, at 1.7 and 2.6 times the measured."}, "notes": ["BoltzTraP2 interpolated the bands from 555 irreducible k-points. The sums over the Fermi surface are at 300 K, without spin–orbit coupling, averaged over magnetic domains. The plasma frequency is Drude's, unscreened. All electrons are taken to have one mean free path λ, which isn't calculated. Correlations that make electrons heavier are left out.", "These are the figures of the magnetic order that is given, and can change much with that order.", "The remaining notes are on the crystal's structure and ground state.", "A non-collinear magnetic order, of which none was calculated, may be lower.", "r²SCAN can give a metal moments that are too large, or that the real one lacks, and can choose the wrong order.", "r²SCAN's large moments on Mn made several metals' volumes over 5% too large in our tests."], "caution": "The crystal's structure or ground state is in some doubt; see the notes after the results.", "structure": {"cell": {"a": 4.066, "c": 5.476}, "sites": [["Mn", "2a", 0, 0, 0], ["Ni", "2c", "1/3", "2/3", 0.25], ["Ge", "2d", "1/3", "2/3", 0.75]], "relaxed_in": "r²SCAN", "starting_structure": "a calculated one from the Materials Project"}, "values": {"plasma_frequency_eV": 3.35, "rms_fermi_velocity_1e5_m_per_s": 4.31, "resistivity_times_mean_free_path_1e-16_ohm_m2": 20.1, "lowest_plasma_frequency_eV": 2.84, "highest_plasma_frequency_eV": 4.19, "resistivity_times_mean_free_path_along_best_axis_1e-16_ohm_m2": 13.7, "resistivity_times_mean_free_path_along_worst_axis_1e-16_ohm_m2": 26.3}, "ground_state": {"method": "r²SCAN", "program": "dft", "energy_above_hull_meV_per_atom": 39, "magnetic_order": "antiferromagnetic"}, "notes_on_the_results": {"notes": ["The plasma frequency is 2.84 eV in the ab plane and 4.19 along c, with a root mean square of 3.35.", "The resistivity times λ is 26.3 × 10⁻¹⁶ Ω m² in the ab plane and 13.7 along c, with a harmonic mean of 20.1.", "The remaining notes are on the crystal's structure and ground state.", "The crystal lies 39 meV per atom above another structure of this formula, one from our own calculations in space group P-62m.", "In its magnetic order, a distortion strains the crystal by up to 0.6% and shifts atoms by up to 0.02 Å, which is averaged out in the structure that is given."]}, "run_times": {"this_property": ["r²SCAN single point with band energies, 6 runs (12 atoms, 720 k-points, spin-polarised): from 17 s (bands at 96 k-points) to 35 s (bands at 320 k-points) on 16 vCPUs (AMD EPYC), summing to 2.6 min.", "BoltzTraP2, band interpolation and Boltzmann transport, 3 runs (12 atoms): from 5 s (16 bands, 96 irreducible k-points) to 7 s (18 bands, 555 irreducible k-points) on 4 vCPUs (AMD EPYC), summing to 18 s.", "Together these used 43 vCPU-minutes."]}}